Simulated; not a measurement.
{"formula": "Ru2FeSi", "space_group": "Fm-3m", "property": "Bader charges", "method": {"name": "r²SCAN, with Bader's analysis of the density", "program": "our DFT code", "known_error": "In our tests on over 100 crystals, our DFT code's and VASP's mean charges of an element differed by 0.01 e in the median, and by about 0.3 e at most, in perchlorates, where our DFT code's match a calculation with all the electrons."}, "notes": ["A Bader charge is not an oxidation state: in a salt it's usually smaller, and in an alloy it also counts how the atoms share the space.", "Our own script averages the atoms' charges, and gives any maximum of the density on a bond between two like atoms of a non-metal or metalloid to those atoms.", "Electrons between the atoms, as in an electride, count as an atom's unless the density has a maximum there.", "The remaining notes are on the crystal's structure and ground state.", "r²SCAN can give a metal moments that are too large, or that the real one lacks, and can choose the wrong order."], "structure": {"cell": {"a": 5.872}, "sites": [["Ru", "8c", 0.25, 0.25, 0.25], ["Fe", "4a", 0, 0, 0], ["Si", "4b", 0.5, 0.5, 0.5]], "relaxed_in": "r²SCAN", "starting_structure": "a calculated one from the Materials Project"}, "values": {"mean_charges_e": {"Ru": -0.61, "Fe": 0.7, "Si": 0.52}, "mean_basin_volumes_Å3": {"Ru": 15.3, "Fe": 9.3, "Si": 10.7}}, "ground_state": {"method": "r²SCAN", "program": "our DFT code", "energy_above_hull_meV_per_atom": 0, "magnetic_order": "ferromagnetic"}, "run_times": {"this_property": ["Our DFT code, r²SCAN single point with Bader charges (4 atoms, 16×16×16 k-mesh, spin-polarised): 28 s on 4 vCPUs (Intel Xeon)."]}}